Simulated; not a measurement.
{"reaction": "[Co(H₂O)₆]²⁺ + H₂PO₄⁻ ⇌ [Co(H₂PO₄)(H₂O)₅]⁺ + H₂O", "what": "Binding of H₂PO₄⁻, to give Co(II) with 1 × phosphate, at a net charge of +1", "ligand": {"name": "phosphate", "as_a_neutral_molecule": "H₃PO₄", "SMILES_without_its_movable_protons,_and_with_its_donors_numbered": "[O-:1]P([O-:2])([O-:3])=[O:4]"}, "about": "An equilibrium in water at 25 °C and infinite dilution, of the sort that decides what wet etches, cleans and polishes dissolve and keep in solution. A complex here has one central atom, and is given in its lowest form found, with whatever number of bound waters that has. Ions and ligands are crossed to fill series, so many of these species would really precipitate, polymerise or react further, or form too slowly to be seen, and none of that is considered.", "series": ["Binding of H₂PO₄⁻, to give M(II) with 1 × phosphate, at a net charge of +1", "Binding of L, with a charge of −1, to give Co(II) with 1 × L, at a net charge of +1", "Binding of H₂PO₄⁻, to give Co(II) with n × phosphate, at a net charge of +2 − n"], "method": {"solvent": "There are two models of the water, both inside a continuum. The fuller one gives each solute 12 explicit outer waters, beyond any that are bound to its centre. The other has no outer waters. The continuum has no hydrogen bonds, and hydrates small or highly charged ions too weakly, so without outer waters a reaction that neutralises charge is often too favourable by many powers of ten.", "structures": "The learned potential OrbMol-v2, with a cheap continuum and corrections from DFT, searched the number of bound waters, the donors, the protons' places, the shape and the conformation. The lowest forms were then relaxed in B3LYP-D4 by PySCF, in C-PCM water with SMD's radii, with def2-SVP on H to F, def2-TZVP on heavier atoms (less the main groups' f functions), and diffuse functions on N, chalcogens and halogens. They were ranked by their free energy in ωB97M-V, the main method, less 8 kJ/mol for each bound water, which is our estimate of its gain from outer waters. The lowest was given outer waters, as were any close second and any likely form with one or two more bound waters, which may last only among outer ones. The lowest of those was then taken, by that method and the potential's vibrations, or by DFT's own where those were in doubt. It's used in every method. The model with no outer waters uses the form from which that cluster was begun, which needn't be its own lowest. Except under its clusters, a species is described below as it is with no outer waters.", "outer_waters": "The learned potential searched about 250 arrangements of the outer waters on that form, and B3LYP-D4 relaxed the whole of the likeliest cluster in which the solute keeps its protons and ligands. Its vibrations are from one-sided differences of DFT's forces, less the potential's estimate of their anharmonic error. A solute X has the chemical potential of X(H₂O)₁₂, less that of (H₂O)₁₂ at a twelfth of the liquid's concentration. One minimum so stands for the liquid's many arrangements. Bound waters may come off as it relaxes, which leaves more than 12 outer ones, and those further ones are subtracted at water's own chemical potential. The solute's conformation isn't searched again among the waters, so it may keep an inner hydrogen bond that they would really open. A free ligand, or an ion with only water's ligands, usually has the mean of two or three independent searches. Any CCSD(T) value with outer waters is ωB97M-V's, plus what CCSD(T) changes in the reaction without them, in which each proton is for this counted as H₃O⁺ less H₂O. There is none if a species has another form among the waters.", "free_energies": "All methods share the terms for nuclear motion: a rigid rotor with B3LYP-D4's unscaled harmonic vibrations, from differences of its forces, with Grimme's free-rotor entropy for modes under about 100 cm⁻¹. Small imaginary wavenumbers, which waters' nearly free turns often give, count as real. The terms include the spin's multiplicity and the symmetry number, which for a complex and its clusters is that of its donors on the nearest ideal polyhedron, halved if it's chiral and its ligand isn't. A linear complex has the whole molecule's, if that is larger. Other forms, conformers and orbital degeneracy aren't counted. Solutes are at 1 mol/L, and water is the pure liquid.", "energies": "Final energies are single points by PySCF, in the def2-TZVPD basis with density fitting, in SMD's continuum of water at 25 °C, with SMD18's radii for Br and I and at least 2 Å for each metal. Elements past Kr have def2's scalar-relativistic core potentials, and there is no other relativity, no spin–orbit coupling and no counterpoise correction. The second continuum is C-PCM, with 1.2 times the van der Waals radii (1.32 Å for H, and at least 2.4 Å for metals) and no surface tensions. The values in a vacuum are on the same structures. There most ions with two or more negative charges don't bind their last electrons, which only the basis holds in. Open shells are unrestricted. Several fillings of the centre's open shell were tried where its levels lie close.", "water": "With outer waters, a water molecule's chemical potential is the step from (H₂O)₁₂ to (H₂O)₁₃, by the means of about 16 searches of each. Without them, it's that of one molecule in the continuum, at 55.34 mol/L.", "properties": "Charges, spins and Wiberg's bond orders are of ωB97M-V's orbitals in SMD, in intrinsic atomic orbitals that are built on the free atoms' Hartree–Fock orbitals. The frontier levels are that calculation's too, where the lowest empty one is often a diffuse state, and the dipole is about the centre of mass.", "tests": "Of 464 species that were searched again with twice the starts, 13 came out over 14 kJ/mol lower with outer waters, which is 2.5 powers of ten in a constant, and 13 as much higher. The largest fall was 25 kJ/mol. Of 925 searches of outer waters on ions that had several, 1 ended over 25 kJ/mol above their middle one, or the lower of two. Such a stray is left out, but wouldn't be noticed in a complex with a ligand, which nearly always has only one. In 189 reactions with no outer waters, ωB97M-V/def2-QZVPPD was 2.9 kJ/mol from the main method on average (4.2% of their free energies' mean size). In 189 reactions with no outer waters, ωB97M-V by Psi4 was 0.9 kJ/mol from the main method on average (1.3% of their free energies' mean size).", "runs": "The runs below include those on rival forms, whose warnings needn't apply to the forms that are used."}, "results": [{"model": "with 12 outer waters", "equation": "[Co(H₂O)₆]²⁺ + H₂PO₄⁻ ⇌ [Co(H₂PO₄)(H₂O)₅]⁺ + H₂O", "known_error": "Against 553 binding constants that were measured, or follow from measured constants, ωB97M-V's values with 12 outer waters were 2.5 powers of ten off on average (50% of their mean size), with a mean error of +1.8. The other methods' average misses were: PBE0-D3(BJ) 3.3, r²SCAN-D4 2.9, CCSD(T) 2.5 (on 131). Between like-charged cases that differ only in the ion or the ligand, the 2741 changes were off by 67% of their measured mean size, and 92% of the 1754 of a power of ten or more had the right sign. Within one oxidation state, the 2708 changes were off by 67% of their measured mean size, and 92% of the 1736 of a power of ten or more had the right sign. The check of ωB97M-V, whose marks were 2 powers of ten, 50% and 85%, was missed. For the 270 with a ligand that we class, like this one, as binding by one donor, the mean error was +0.3, with a standard deviation of 1.9. For the 137 with this case's charges, the mean error was +1.3, with a standard deviation of 2.0. For the 52 with this ion, the mean error was +2.8, with a standard deviation of 2.4. For the 30 with this ligand, the mean error was −0.5, with a standard deviation of 2.0.", "scatter": "Independent searches of one solute's outer waters scatter by about 6 kJ/mol, which here is a standard deviation of about 1.3 in the value.", "log₁₀ K of binding": {"ωB97M-V": 1.9, "PBE0-D3(BJ)": 2.6, "r²SCAN-D4": 2.0}, "agreement": "The 3 methods agree in sign, and span 0.7, or 37% of ωB97M-V's value. They share the structures and the model of the water, whose errors aren't in that spread."}, {"model": "with no outer waters", "equation": "[Co(H₂O)₆]²⁺ + H₂PO₄⁻ ⇌ [Co(H₂PO₄)(H₂O)₅]⁺ + H₂O", "known_error": "Against 553 binding constants that were measured, or follow from measured constants, ωB97M-V's values with no outer waters were 9.3 powers of ten off on average (185% of their mean size), with a mean error of +9.3. The other methods' average misses were: PBE0-D3(BJ) 10.0, r²SCAN-D4 10.1, LC-ωPBE-D3(BJ) 10.4, CCSD(T) 9.1 (on 188). Between like-charged cases that differ only in the ion or the ligand, the 2741 changes were off by 121% of their measured mean size, and 93% of the 1754 of a power of ten or more had the right sign. Within one oxidation state, the 2708 changes were off by 120% of their measured mean size, and 93% of the 1736 of a power of ten or more had the right sign. The check of ωB97M-V, whose marks were 2 powers of ten, 50% and 85%, was missed. For the 270 with a ligand that we class, like this one, as binding by one donor, the mean error was +6.9, with a standard deviation of 5.1. For the 137 with this case's charges, the mean error was +7.7, with a standard deviation of 4.2. For the 52 with this ion, the mean error was +7.8, with a standard deviation of 5.1. For the 30 with this ligand, the mean error was +6.5, with a standard deviation of 3.8.", "log₁₀ K of binding": {"ωB97M-V": 4.9, "PBE0-D3(BJ)": 5.3, "r²SCAN-D4": 5.4, "LC-ωPBE-D3(BJ)": 5.0}, "agreement": "The 4 methods agree in sign, and span 0.5, or 10% of ωB97M-V's value. They share the structures and the model of the water, whose errors aren't in that spread.", "in_another_continuum": {"ωB97M-V in C-PCM": 8.8}}], "free_energy's_parts_kJ_per_mol": {"ωB97M-V energy in a vacuum": -859.4, "ωB97M-V SMD solvation": 807.1, "B3LYP-D4 nuclear motion, with spin and symmetry": 24.3, "total with no outer waters": -28.1, "ωB97M-V change to the model with outer waters": 17.1, "total with 12 outer waters": -11.0}, "species": [{"species": "[Co(H₂O)₆]²⁺", "spin": "quartet", "spins_tried": ["quartet"], "ωB97M-V_⟨S²⟩": 3.754, "coordination_number": 6, "shape": "octahedral", "bonds_to_the_centre": [{"donor": "H₂O", "B3LYP-D4_lengths_Å": [2.112, 2.113, 2.113, 2.126, 2.126, 2.126], "ωB97M-V_bond_orders": [0.16, 0.16, 0.16, 0.16, 0.16, 0.16]}], "ωB97M-V_charges_e": {"Co": 1.44, "H₂O, on average": 0.09}, "ωB97M-V_spin_on_the_centre": 2.8, "most_positive_proton": {"on": "O", "ωB97M-V_charge_e": 0.436, "B3LYP-D4_bond_length_Å": 0.971}, "ωB97M-V_levels_eV": {"highest filled": -10.672, "lowest empty": 0.311}, "ωB97M-V_dipole_D": 8.37, "ωB97M-V_SMD_solvation_energy_kJ_per_mol": -928.8, "B3LYP-D4_zero_point_energy_kJ_per_mol": 384.8, "B3LYP-D4_symmetric_stretch_of_the_bonds_to_the_centre_cm⁻¹": 346, "symmetry_number": 24, "searched": {"relaxations by the learned potential": 396, "constitutions ranked by DFT": 13, "forms that DFT began to relax": 12}, "other_forms": [{"form": "[Co(H₂O)₅]²⁺", "spin": "quartet", "shape": "trigonal bipyramidal", "donors": {"H₂O": 5}, "free_energy_above_it_with_no_outer_waters_kJ_per_mol": {"ωB97M-V": 27.5, "PBE0-D3(BJ)": 23.6, "r²SCAN-D4": 29.8, "LC-ωPBE-D3(BJ)": 21.7}}], "its_clusters_with_outer_waters": [{"hydrogen_bonds_given_to_the_outer_waters": 12, "hydrogen_bonds_taken_from_them": 6, "ωB97M-V_charge_on_them_e": 0.52, "B3LYP-D4_bonds_to_the_centre_Å": {"H₂O": [2.138, 2.142, 2.143, 2.153, 2.156, 2.156]}, "ωB97M-V_chemical_potential_less_that_with_no_outer_waters_kJ_per_mol": -12.3}, {"hydrogen_bonds_given_to_the_outer_waters": 12, "hydrogen_bonds_taken_from_them": 3, "ωB97M-V_charge_on_them_e": 0.63, "B3LYP-D4_bonds_to_the_centre_Å": {"H₂O": [2.072, 2.134, 2.137, 2.148, 2.15, 2.172]}, "ωB97M-V_chemical_potential_less_that_with_no_outer_waters_kJ_per_mol": -23.4}, {"hydrogen_bonds_given_to_the_outer_waters": 12, "hydrogen_bonds_taken_from_them": 4, "ωB97M-V_charge_on_them_e": 0.59, "B3LYP-D4_bonds_to_the_centre_Å": {"H₂O": [2.073, 2.13, 2.151, 2.156, 2.162, 2.167]}, "ωB97M-V_chemical_potential_less_that_with_no_outer_waters_kJ_per_mol": -14.9}]}, {"species": "H₂PO₄⁻", "spin": "singlet", "the_ligands'_movable_protons_are_on": {"phosphoryl O": 2}, "most_positive_proton": {"on": "O", "ωB97M-V_charge_e": 0.425, "B3LYP-D4_bond_length_Å": 0.972}, "ωB97M-V_most_negative_donor's_charge_e": -1.15, "ωB97M-V_levels_eV": {"highest filled": -10.237, "lowest empty": 0.925}, "ωB97M-V_dipole_D": 7.3, "ωB97M-V_SMD_solvation_energy_kJ_per_mol": -314.3, "B3LYP-D4_zero_point_energy_kJ_per_mol": 95.9, "symmetry_number": 1, "searched": {"relaxations by the learned potential": 176, "constitutions ranked by DFT": 1, "forms that DFT began to relax": 2}, "its_clusters_with_outer_waters": [{"hydrogen_bonds_given_to_the_outer_waters": 2, "hydrogen_bonds_taken_from_them": 7, "ωB97M-V_charge_on_them_e": -0.21, "ωB97M-V_chemical_potential_less_that_with_no_outer_waters_kJ_per_mol": -25.5}, {"hydrogen_bonds_given_to_the_outer_waters": 2, "hydrogen_bonds_taken_from_them": 8, "ωB97M-V_charge_on_them_e": -0.24, "ωB97M-V_chemical_potential_less_that_with_no_outer_waters_kJ_per_mol": -30.9}, {"hydrogen_bonds_given_to_the_outer_waters": 2, "hydrogen_bonds_taken_from_them": 6, "ωB97M-V_charge_on_them_e": -0.21, "ωB97M-V_chemical_potential_less_that_with_no_outer_waters_kJ_per_mol": -27.9}]}, {"species": "[Co(H₂PO₄)(H₂O)₅]⁺", "spin": "quartet", "spins_tried": ["quartet"], "ωB97M-V_⟨S²⟩": 3.754, "coordination_number": 6, "shape": "octahedral", "opposite_each_other": ["H₂O and H₂O", "H₂O and H₂O", "H₂O and phosphoryl O of H₂PO₄"], "bonds_to_the_centre": [{"donor": "phosphoryl O of H₂PO₄", "B3LYP-D4_lengths_Å": [2.074], "ωB97M-V_bond_orders": [0.19]}, {"donor": "H₂O", "B3LYP-D4_lengths_Å": [2.119, 2.131, 2.134, 2.141, 2.15], "ωB97M-V_bond_orders": [0.16, 0.15, 0.16, 0.15, 0.15]}], "ωB97M-V_charges_e": {"Co": 1.43, "H₂PO₄": -0.78, "H₂O, on average": 0.07}, "ωB97M-V_spin_on_the_centre": 2.8, "the_ligands'_movable_protons_are_on": {"phosphoryl O": 2}, "most_positive_proton": {"on": "O", "ωB97M-V_charge_e": 0.437, "B3LYP-D4_bond_length_Å": 0.973}, "ωB97M-V_levels_eV": {"highest filled": -10.306, "lowest empty": 0.423}, "ωB97M-V_dipole_D": 18.82, "ωB97M-V_SMD_solvation_energy_kJ_per_mol": -405.3, "B3LYP-D4_zero_point_energy_kJ_per_mol": 424.9, "symmetry_number": 4, "searched": {"relaxations by the learned potential": 880, "constitutions ranked by DFT": 77, "forms that DFT began to relax": 22}, "other_forms": [{"form": "[Co(H₂PO₄)(H₂O)₄]⁺", "spin": "quartet", "shape": "trigonal bipyramidal", "donors": {"phosphoryl O of H₂PO₄": 1, "H₂O": 4}, "the_ligands'_movable_protons_are_on": {"phosphoryl O": 2}, "free_energy_above_it_with_no_outer_waters_kJ_per_mol": {"ωB97M-V": 21.4, "PBE0-D3(BJ)": 17.7, "r²SCAN-D4": 23.3, "LC-ωPBE-D3(BJ)": 16.5}}], "B3LYP-D4_harmonic_wavenumbers_cm⁻¹": "56i 35 46 69 85 93 117 127 130 132 141 142 148 163 186 217 238 244 249 289 312 323 327 335 369 391 395 397 403 410 458 484 492 507 545 559 575 588 651 808 854 890 982 1021 1068 1200 1580 1580 1583 1601 1606 3310 3694 3743 3750 3751 3751 3752 3798 3806 3826 3826 3827", "B3LYP-D4_atoms_Å": "Co 0.000 0.000 0.000; O 0.271 2.041 0.252; P 1.500 2.810 -0.183; O 2.832 2.231 0.154; O 1.462 2.971 -1.786; O 1.433 4.291 0.411; O -0.392 -0.202 2.085; O -2.100 0.294 -0.291; O 2.072 -0.360 0.360; O 0.447 0.092 -2.102; O -0.351 -2.075 -0.241; H -2.373 1.222 -0.213; H 2.539 0.516 0.328; H -1.275 -2.362 -0.161; H -0.076 0.547 2.616; H 0.821 0.952 -2.367; H -2.454 -0.007 -1.144; H -1.329 -0.306 2.318; H -0.027 -2.468 -1.068; H 0.648 3.376 -2.133; H 2.495 -0.906 -0.321; H -0.313 -0.052 -2.689; H 0.556 4.711 0.376", "its_clusters_with_outer_waters": [{"hydrogen_bonds_given_to_the_outer_waters": 10, "hydrogen_bonds_taken_from_them": 6, "ωB97M-V_charge_on_them_e": 0.41, "B3LYP-D4_bonds_to_the_centre_Å": {"phosphoryl O of H₂PO₄": [2.086], "H₂O": [2.132, 2.15, 2.154, 2.157, 2.165]}, "ωB97M-V_chemical_potential_less_that_with_no_outer_waters_kJ_per_mol": -37.0}], "the_first_cluster's_B3LYP-D4_atoms_Å": "Co 0.000 0.000 0.000; O 0.545 2.014 0.014; P 1.754 2.677 -0.642; O 2.996 1.829 -0.691; O 1.348 3.118 -2.105; O 2.132 3.995 0.149; O -0.696 0.216 2.004; O -2.011 0.420 -0.659; O 2.041 -0.431 0.535; O 0.513 -0.435 -2.042; O -0.542 -2.073 0.306; H -2.365 1.315 -0.421; H 2.548 0.347 0.196; H -0.173 -2.425 1.163; H -0.227 0.844 2.602; H 1.437 -0.234 -2.342; H -2.638 -0.257 -0.303; H -1.627 0.485 2.020; H -0.188 -2.651 -0.409; H 0.346 3.247 -2.246; H 2.420 -1.209 0.045; H -0.107 -0.016 -2.681; H 1.397 4.675 0.279; O -1.585 0.756 -3.322; H -1.978 0.541 -2.441; H -2.161 0.353 -3.989; O 0.162 5.672 0.598; H 0.410 6.386 1.204; H -0.333 5.012 1.146; O -1.198 3.385 -2.540; H -1.729 3.362 -1.713; H -1.400 2.523 -2.970; O 0.518 1.983 3.708; H 0.467 1.864 4.669; H 1.411 2.324 3.538; O 0.484 -2.976 2.623; H -0.205 -3.110 3.291; H 1.038 -2.229 2.963; O -2.760 2.985 -0.216; H -3.684 3.264 -0.126; H -2.305 3.240 0.621; O -0.934 3.471 1.715; H -0.700 3.158 2.609; H -0.368 2.913 1.119; O 3.150 -2.352 -1.032; H 3.310 -1.655 -1.703; H 2.363 -2.828 -1.372; O -3.266 -1.726 0.425; H -2.338 -2.060 0.411; H -3.756 -2.303 -0.180; O 3.132 -0.027 -2.612; H 3.445 0.295 -3.469; H 3.199 0.735 -1.978; O 0.608 -3.166 -1.916; H 0.492 -2.237 -2.225; H 0.237 -3.739 -2.604; O 2.126 -0.850 3.247; H 1.638 -0.108 3.640; H 2.169 -0.630 2.286"}], "run_times": ["a search by a learned potential (OrbMol-v2, with a cheap continuum), with single points by B3LYP-D4 in C-PCM water in PySCF, 4 runs (3 to 22 atoms): 18 to 286 s each on 8 vCPUs (AMD EPYC).", "relaxation of the likeliest forms by B3LYP-D4 in C-PCM water, in PySCF, 3 runs (20 to 22 atoms): 819 to 1,047 s each on 8 vCPUs (AMD EPYC, Intel Xeon).", "a search by a learned potential (OrbMol-v2, with a cheap continuum), with single points and forces by B3LYP-D4 in C-PCM water in PySCF (22 atoms): 264 s on 8 vCPUs (AMD EPYC).", "relaxation of the likeliest forms by B3LYP-D4 in C-PCM water, in PySCF, 2 runs (3 to 7 atoms): 17 to 50 s each on 4 vCPUs (AMD EPYC).", "vibrations by B3LYP-D4 in C-PCM water, in PySCF, 2 runs (3 to 7 atoms): 5 to 67 s each on 4 vCPUs (AMD EPYC).", "def2-TZVPD single points in PySCF, in four functionals in SMD water, and in ωB97M-V also in C-PCM and a vacuum, 14 runs (3 to 23 atoms): 11 to 1,215 s each on 4 vCPUs (AMD EPYC, Intel Xeon).", "vibrations by B3LYP-D4 in C-PCM water, in PySCF, 4 runs (16 to 23 atoms): 251 to 1,014 s each on 16 vCPUs (AMD EPYC, Intel Xeon).", "a search of outer waters by a learned potential (OrbMol-v2, with a cheap continuum), 7 runs (43 to 59 atoms): 651 to 1,100 s each on 32 vCPUs (AMD EPYC).", "relaxation with outer waters by B3LYP-D4 in C-PCM water, in PySCF, 6 runs (43 to 55 atoms): 320 to 1,806 s each on 16 vCPUs (AMD EPYC, Intel Xeon).", "vibrations with outer waters by B3LYP-D4 in C-PCM water, in PySCF, 17 runs (43 to 59 atoms): 1,238 to 2,063 s each on 32 vCPUs (AMD EPYC, Intel Xeon).", "def2-TZVPD single points in PySCF, in three functionals in SMD water, 6 runs (43 to 55 atoms): 411 to 1,709 s each on 16 vCPUs (AMD EPYC).", "a search by a learned potential (OrbMol-v2, with a cheap continuum), with single points by B3LYP-D4 in C-PCM water in PySCF, 2 runs (26 atoms): 479 to 659 s each on 16 vCPUs (AMD EPYC, Intel Xeon).", "relaxation of the likeliest forms by B3LYP-D4 in C-PCM water, in PySCF, 3 runs (23 to 26 atoms): 744 to 3,255 s each on 16 vCPUs (AMD EPYC, Intel Xeon).", "a search by a learned potential (OrbMol-v2, with a cheap continuum), with single points and forces by B3LYP-D4 in C-PCM water in PySCF, 2 runs (23 to 26 atoms): 696 to 2,043 s each on 16 vCPUs (AMD EPYC).", "relaxation with outer waters by B3LYP-D4 in C-PCM water, in PySCF (59 atoms): 2,739 s on 32 vCPUs (AMD EPYC).", "def2-TZVPD single points in PySCF, in three functionals in SMD water (59 atoms): 1,558 s on 32 vCPUs (Intel Xeon)."]}